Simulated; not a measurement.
{"series": "Loss of iBu from MH2(iBu) as a radical, in the gas", "what_changes": "the central atom, M", "about": "These values are gathered from the members' own records, and the series may have further members that aren't given here. A pair of members is compared in the methods that have both. The methods disagree on it if two put it in opposite orders, each by more than any stated margin, and it's otherwise too close to tell if one is within that margin. Signs are counted likewise. A percentage is null where the mean size is within the margin. Agreement between methods doesn't show that they're right.", "quantities": [{"quantity": "the reaction's enthalpy at 298 K, in kJ/mol", "methods_and_checks": ["Single points, in Gaussian bases, on PBE0-D3(BJ) structures, with shared vibrational and spin–orbit terms. CCSD(T) is in a triple-zeta basis, with MP2's correction to quadruple zeta. A member may never have been made. The check that follows covers only the members that are marked as within it. On 36 measured main-group bond enthalpies (nearly all to H, halogens or alkyls, and none of them to Ga or In), ωB97M-V is off by a mean of 10 kJ/mol (3.1%), and passes the marks that were set beforehand."], "members": [{"member": "BH2(iBu)", "ωB97M-V": 439.5, "PBE0-D3(BJ)": 422.4, "r²SCAN-D4": 402.6, "ωB97M(2)": 436.3, "CCSD(T)": 426.9}, {"member": "AlH2(iBu)", "ωB97M-V": 334.9, "PBE0-D3(BJ)": 310.4, "r²SCAN-D4": 297.1, "ωB97M(2)": 331.4, "CCSD(T)": 324.6}, {"member": "GaH2(iBu)", "ωB97M-V": 301.5, "PBE0-D3(BJ)": 290.7, "r²SCAN-D4": 276.8, "ωB97M(2)": 307.8, "CCSD(T)": 307.6}, {"member": "InH2(iBu)", "ωB97M-V": 257.8, "PBE0-D3(BJ)": 244.3, "r²SCAN-D4": 227.6, "ωB97M(2)": 260.8, "CCSD(T)": 258.4}, {"member": "PH2(iBu)", "note": "It's within the check.", "ωB97M-V": 296.6, "PBE0-D3(BJ)": 285.3, "r²SCAN-D4": 265.4, "ωB97M(2)": 299.1, "CCSD(T)": 289.7}, {"member": "AsH2(iBu)", "note": "It's within the check.", "ωB97M-V": 253.0, "PBE0-D3(BJ)": 249.6, "r²SCAN-D4": 232.7, "ωB97M(2)": 263.1, "CCSD(T)": 256.8}, {"member": "SbH2(iBu)", "note": "It's within the check.", "ωB97M-V": 226.2, "PBE0-D3(BJ)": 222.3, "r²SCAN-D4": 205.1, "ωB97M(2)": 235.1, "CCSD(T)": 230.4}, {"member": "BiH2(iBu)", "ωB97M-V": 192.3, "PBE0-D3(BJ)": 190.4, "r²SCAN-D4": 173.7, "ωB97M(2)": 200.5, "CCSD(T)": 198.6}], "agreement": {"margin": 4.0, "all methods": {"on_each_member's_sign": {"agree": 8, "disagree": 0}, "on_each_pair's_order": {"agree": 27, "disagree": 1}}, "PBE0-D3(BJ) against ωB97M-V": {"on_each_member's_sign": {"agree": 8, "disagree": 0}, "on_each_pair's_order": {"agree": 27, "disagree": 1}, "mean_difference": -10.8, "mean_absolute_difference_as_percent_of_the_mean_size": 3.8, "mean_absolute_difference_in_changes_between_members_as_percent_of_their_mean_size": 10.4}, "r²SCAN-D4 against ωB97M-V": {"on_each_member's_sign": {"agree": 8, "disagree": 0}, "on_each_pair's_order": {"agree": 27, "disagree": 1}, "mean_difference": -27.6, "mean_absolute_difference_as_percent_of_the_mean_size": 9.6, "mean_absolute_difference_in_changes_between_members_as_percent_of_their_mean_size": 10.3}, "ωB97M(2) against ωB97M-V": {"on_each_member's_sign": {"agree": 8, "disagree": 0}, "on_each_pair's_order": {"agree": 27, "disagree": 0, "too_close_to_tell": 1}, "mean_difference": 4.04, "mean_absolute_difference_as_percent_of_the_mean_size": 2.0, "mean_absolute_difference_in_changes_between_members_as_percent_of_their_mean_size": 7.2}, "CCSD(T) against ωB97M-V": {"on_each_member's_sign": {"agree": 8, "disagree": 0}, "on_each_pair's_order": {"agree": 27, "disagree": 0, "too_close_to_tell": 1}, "mean_difference": -1.1, "mean_absolute_difference_as_percent_of_the_mean_size": 2.2, "mean_absolute_difference_in_changes_between_members_as_percent_of_their_mean_size": 10.2}}}, {"quantity": "the length of the bond that breaks, in Å", "methods_and_checks": ["Relaxed in PBE0-D3(BJ), in the DFT code. On 33 measured gas-phase bond lengths, PBE0-D3(BJ) is off by a mean of 0.009 Å (0.5%), and passes the marks that were set beforehand."], "members": [{"member": "BH2(iBu)", "PBE0-D3(BJ)": 1.548}, {"member": "AlH2(iBu)", "PBE0-D3(BJ)": 1.962}, {"member": "GaH2(iBu)", "PBE0-D3(BJ)": 1.965}, {"member": "InH2(iBu)", "PBE0-D3(BJ)": 2.17}, {"member": "PH2(iBu)", "PBE0-D3(BJ)": 1.851}, {"member": "AsH2(iBu)", "PBE0-D3(BJ)": 1.98}, {"member": "SbH2(iBu)", "PBE0-D3(BJ)": 2.173}, {"member": "BiH2(iBu)", "PBE0-D3(BJ)": 2.279}]}]}